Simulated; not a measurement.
{"formula": "ZnMn4N3", "space_group": "P6_3/mmc", "property": "altermagnetism and spin splitting", "method": {"name": "r²SCAN", "program": "dft", "known_error": "Its classing of a given order agreed with a second analysis for all 137 antiferromagnets in our tests, so it is as sure as the calculated order and structure."}, "notes": ["The remaining notes are on the crystal's structure and ground state.", "r²SCAN can give a metal moments that are too large, or that the real one lacks, and can choose the wrong order.", "r²SCAN's large moments on Mn made several metals' volumes over 5% too large in our tests."], "caution": "The crystal's structure or ground state is in some doubt; see the notes after the results.", "structure": {"cell": {"a": 2.929, "c": 22.832}, "sites": [["Zn", "2c", "1/3", "2/3", 0.25], ["Mn", "4e", 0, 0, 0.1566], ["Mn", "4f", "1/3", "2/3", 0.0531], ["N", "2a", 0, 0, 0], ["N", "4f", "1/3", "2/3", 0.6069]], "relaxed_in": "r²SCAN", "starting_structure": "a calculated one from the Open Quantum Materials Database"}, "values": {"is_altermagnet": false, "largest_spin_moment_within_a_sphere_μB": 3.22, "best_other_order_less_best_altermagnet_meV_per_magnetic_atom": -173}, "ground_state": {"method": "r²SCAN", "program": "dft", "energy_above_hull_meV_per_atom": 32, "magnetic_order": "antiferromagnetic"}, "notes_on_the_results": {"notes": ["In the calculated order, spins are opposed in 2/3 of the Mn1–Mn2 pairs at 2.91 Å and in 2/3 of the Mn1–Mn1 pairs at 2.93 Å. An element's sites are numbered as they come in the structure. The real crystal's pattern can be another.", "It isn't an altermagnet, since a translation takes one spin's atoms to the other's, which makes the two spins' bands the same at every k-point. Of the orders that were searched, the best altermagnet lies 173 meV per Mn higher. That compares the best order of each sort on the structure and k-points of the search's rougher runs, and so leaves out what each gains by relaxing.", "The remaining notes are on the crystal's structure and ground state.", "In its magnetic order, a distortion strains the crystal by up to 0.8% and shifts atoms by up to 0.07 Å, which is averaged out in the structure that is given."]}}